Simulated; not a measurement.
{"formula": "Na2RhF8", "space_group": "C2/m", "property": "effective masses", "method": {"name": "r²SCAN without spin–orbit coupling or phonons, as the bare bands' conductivity masses, averaged over each edge's carriers at 300 K", "program": "The DFT code and BoltzTraP2 26.3.1"}, "notes": ["A carrier's mass is the harmonic mean over directions.", "The distance to the next band is the least at one k-point, among the states within 0.1 eV of the edge.", "The masses are averaged over magnetic domains.", "The moments are held in their order, which a real crystal may have lost at 300 K. Another order, even of nearly the same energy, can halve or double a heavy mass.", "Values are capped at 50 mₑ. A heavier mass is only rough, and the interpolation's noise can make it far too light.", "The remaining notes are on the crystal's structure and ground state.", "r²SCAN can choose the wrong magnetic order, or give one to a crystal that really has none."], "caution": "Some of these results are doubtful; see the notes after them.", "values": {"electron_mass_mₑ": 47, "electron_masses_by_direction_mₑ": {"at 10° from the normal to the bc plane": 30, "along b": 45, "at 10° from c": "over 50"}, "electron_density_of_states_mass_mₑ": 29, "effective_density_of_conduction_states_at_300_K_per_cm3": 3.9e+21, "distance_to_the_next_conduction_band_of_its_spin_eV": 0.0, "hole_mass_mₑ": "over 50", "hole_masses_by_direction_mₑ": {"along b": "over 50", "at 19° from the normal to the ab plane": "over 50", "at 19° from a": "over 50"}, "hole_density_of_states_mass_mₑ": 28, "effective_density_of_valence_states_at_300_K_per_cm3": 3.6e+21, "distance_to_the_next_valence_band_of_its_spin_eV": 0.29}, "structure": {"cell": {"a": 9.716, "b": 7.212, "c": 4.692, "beta": 113.26}, "sites": [["Na", "4i", 0.3344, 0, 0.6613], ["Rh", "2a", 0, 0, 0], ["F", "4i", 0.1192, 0, 0.78], ["F", "4i", 0.424, 0, 0.2814], ["F", "8j", 0.1275, 0.1804, 0.2638]], "relaxed_in": "r²SCAN", "starting_structure": "a calculated one from the Alexandria database"}, "ground_state": {"method": "r²SCAN", "program": "dft", "energy_above_hull_meV_per_atom": 23, "magnetic_order": "antiferromagnetic"}, "notes_on_the_results": {"notes": ["Electrons: 30.2 mₑ at 10° from the normal to the bc plane, 45.1 along b and 130 at 10° from c, with a harmonic mean of 47.4. Their density-of-states mass, with all bands and valleys, is 29.1 mₑ. At the edge's own wavevector, the next band of its spin lies 0.06 eV higher. Among the states within 0.1 eV of the edge, that vertical distance falls to zero.", "Holes: 110 mₑ along b, 130 at 19° from the normal to the ab plane and 220 at 19° from a, with a harmonic mean of 140. Their density-of-states mass, with all bands and valleys, is 27.6 mₑ. At the edge's own wavevector, the next band of its spin lies 0.31 eV lower. Among the states within 0.1 eV of the edge, that vertical distance falls to about 0.29 eV.", "The gap of these bands, 0.52 eV, is well under HSE06's, 2.16, so their edges may be other states than the real ones, or have other shapes.", "The magnetic cell is twice as large as the crystal's primitive cell. That folds the bands, so the next band can be the same one, brought from another wavevector.", "A check of the slopes at some points suggests that the interpolation makes the electrons about 8% too heavy.", "The remaining notes are on the crystal's structure and ground state.", "Without a U, the gap in r²SCAN of a compound with moments on an open d shell can be several times too narrow.", "The ground state leaves out spin–orbit coupling, which is strong on Rh, and can change or remove the moments, and with them the order and any gap."], "on_the_method": {"known_error": "We have no test on magnets or on bands as narrow as its electrons' and holes', whose masses depend strongly on the functional, and whose real carriers often hop as small polarons."}}, "run_times": {"this_property": ["r²SCAN single point with band energies, 5 runs (22 atoms, 144 k-points, spin-polarised): from 40 s (bands at 106 k-points) to 2.4 min (bands at 320 k-points) on 16 vCPUs (Intel Xeon), summing to 6.4 min.", "BoltzTraP2, band interpolation and Boltzmann transport (22 atoms, 10 bands, 106 irreducible k-points): 5 s on 4 vCPUs (Intel Xeon).", "Together these used 1.7 vCPU-hours."]}}